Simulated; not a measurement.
{"material": "amorphous Be₀.₆Tb₀.₄O₁.₂ on GaN", "family": "amorphous insulators on GaN and silicon carbide", "design": {"channel": "GaN", "host": "Be", "guest": "Tb", "share": 0.4, "nitrogen": 0}, "what": "one cell of amorphous Be₀.₆Tb₀.₄O₁.₂", "formula": "Be33Tb22O66", "method": "Quenched from the melt with the learned potential PET-MAD, which also gave the vibrations, and relaxed with its cell in r²SCAN (our DFT code). The gap with vibrations is from one snapshot, so its difference from the gap at rest is noisy. A gap is at Γ. It passes over one filled level for every 20 anions, and up to as many empty ones that are spread over fewer than ten atoms. The optical permittivity is from r²SCAN in VASP.", "check_against_measurements": {"summary": "Barriers for holes were compared with 18 photoemission values from three groups, mostly of simple oxides on GaN. A change of insulator within one group's values was 0.63 eV off, against 1.03 eV for predicting no change, but among the metal oxides alone it was hardly better than predicting no change. Barriers for electrons failed the same check (1.6 eV off, no better than no change), and oxynitrides, the interface's own dipole and the other properties are unchecked.", "properties": {"barrier for holes": {"bar": "missed, with an error in a change of 0.63 eV, where 0.5 was allowed and predicting no change gives 1.03", "least_change_taken_as_resolved": "0.65 eV"}}, "failed": {"barrier for electrons": "an error in a change of 1.63 eV, against a bar of 0.50 and 1.60 for predicting no change"}}, "known_limit": "Against 12 measured cases on GaN and SiC, ten of this method's conduction edges were within about 0.8 eV, as often high as low. MgO's was about 3 eV too low, and that of an oxide of Al and Ti 1.5 eV too high. So a change in the barrier for electrons between insulators was no better than predicting none. Where our DFT code holds a lanthanide's 4f shell in the core, it uses pslibrary's PAW files with an added f projector. That projector was set by agreement with VASP, so a repeat in VASP isn't wholly independent.", "caveats": ["The learned potential treated Tb as Y. DFT has Tb with its 4f shell in the core, so the edges leave out any 4f levels.", "By our own rule, a cell is partly crystallised if its cations' strongest Bragg peak is over half a perfect crystal's. Glassy ones have 0.15 to 0.4 of it, and some lie between.", "The hybrid's gaps of these glasses can miss those of real films by about 2 eV either way. Silica's is 9.9 eV against a measured 8.9 (Afanas'ev and Stesmans, 2000), and MgO's barriers on GaN are 2.3 eV for holes and 0.1 for electrons, against a measured 1.2 and 2.8 (Supardan and colleagues, 2019)."], "quench_ps": 14.4, "partly_crystallised": false, "density_g_cm3": 5.784, "optical_permittivity_zz": 3.323, "gap_ev": {"r2scan": 4.288, "hse06": 5.366, "dielectric_dependent_pbe0": 6.57, "dielectric_dependent_pbe0_with_vibrations": 5.817}, "cations": {"Be": {"anions_around": 3.394, "median_bond_angstrom": 1.586}, "Tb": {"anions_around": 7.136, "median_bond_angstrom": 2.334}}, "largest_force_left_ev_angstrom": 0.032, "structure_from_learned_potential": {"lattice_angstrom": [[11.163, 0.0, 0.0], [0.0, 11.163, 0.0], [0.0, 0.0, 11.163]], "sites_fractional": [["O", 0.7399, 0.2356, 0.7321], ["Tb", 0.3243, 0.5465, 0.4674], ["O", 0.0694, 0.4181, 0.0729], ["O", 0.8121, 0.2896, 0.942], ["Be", 0.5318, 0.8474, 0.7155], ["O", 0.8028, 0.4861, 0.0732], ["Be", 0.0317, 0.3751, 0.4434], ["O", 0.8158, 0.6458, 0.5695], ["Be", 0.6977, 0.2721, 0.5948], ["O", 0.3063, 0.389, 0.3365], ["O", 0.3878, 0.3844, 0.5885], ["O", 0.8255, 0.2794, 0.5138], ["Be", 0.2274, 0.7072, 0.6376], ["O", 0.8821, 0.0315, 0.6382], ["Be", 0.9101, 0.9603, 0.7626], ["O", 0.7357, 0.5404, 0.8616], ["Be", 0.7748, 0.5973, 0.9904], ["Be", 0.5879, 0.6568, 0.0791], ["Be", 0.1379, 0.3165, 0.8191], ["Be", 0.1992, 0.8837, 0.0793], ["Tb", 0.2523, 0.2513, 0.5269], ["Tb", 0.7446, 0.4715, 0.4216], ["Tb", 0.942, 0.2202, 0.6584], ["Be", 0.4706, 0.0714, 0.6936], ["O", 0.5243, 0.6967, 0.1882], ["Be", 0.2385, 0.2719, 0.2902], ["Tb", 0.6726, 0.7935, 0.2686], ["O", 0.4876, 0.4003, 0.1644], ["Be", 0.5007, 0.7147, 0.5246], ["O", 0.7553, 0.1446, 0.1429], ["O", 0.1746, 0.855, 0.214], ["Be", 0.2903, 0.1393, 0.1098], ["O", 0.3552, 0.7239, 0.5591], ["O", 0.5125, 0.9541, 0.2253], ["Tb", 0.4208, 0.9819, 0.9572], ["O", 0.9636, 0.4835, 0.3974], ["Be", 0.1783, 0.5165, 0.0716], ["Be", 0.2518, 0.1136, 0.7248], ["O", 0.709, 0.7091, 0.0436], ["O", 0.2291, 0.0266, 0.0545], ["O", 0.5006, 0.1226, 0.8173], ["O", 0.363, 0.1201, 0.6284], ["Tb", 0.6737, 0.3346, 0.11], ["Be", 0.4399, 0.3863, 0.2896], ["O", 0.8147, 0.9155, 0.1571], ["O", 0.3238, 0.8169, 0.035], ["O", 0.7678, 0.3458, 0.2789], ["O", 0.1001, 0.2741, 0.3709], ["O", 0.0741, 0.3653, 0.5784], ["O", 0.6422, 0.4036, 0.6008], ["O", 0.4917, 0.5237, 0.7884], ["Be", 0.7126, 0.3054, 0.8494], ["Tb", 0.3733, 0.6722, 0.8937], ["O", 0.5306, 0.5597, 0.0044], ["O", 0.1665, 0.5774, 0.5946], ["O", 0.1296, 0.1309, 0.6379], ["O", 0.5581, 0.1625, 0.3039], ["Tb", 0.3792, 0.808, 0.2381], ["O", 0.1234, 0.6385, 0.1143], ["Tb", 0.6599, 0.583, 0.6834], ["Tb", 0.7571, 0.1553, 0.3649], ["Be", 0.5189, 0.4311, 0.5319], ["Tb", 0.4396, 0.3216, 0.7727], ["O", 0.3204, 0.9192, 0.4115], ["Tb", 0.9379, 0.4493, 0.9208], ["Tb", 0.9293, 0.5491, 0.2105], ["Be", 0.5869, 0.4937, 0.8934], ["O", 0.1512, 0.796, 0.5483], ["O", 0.4266, 0.1338, 0.0949], ["O", 0.0552, 0.8574, 0.016], ["O", 0.5616, 0.9731, 0.6525], ["O", 0.7733, 0.6268, 0.3043], ["O", 0.708, 0.9631, 0.4085], ["O", 0.6615, 0.9811, 0.9857], ["Tb", 0.0919, 0.0452, 0.9201], ["O", 0.1018, 0.4495, 0.7973], ["Be", 0.7275, 0.0161, 0.1007], ["Be", 0.0899, 0.2825, 0.1004], ["Be", 0.4971, 0.0896, 0.2027], ["Be", 0.0526, 0.1496, 0.3417], ["O", 0.6086, 0.1851, 0.5185], ["O", 0.9358, 0.1149, 0.2813], ["O", 0.9299, 0.654, 0.9774], ["Be", 0.1153, 0.4707, 0.6624], ["Tb", 0.6899, 0.0505, 0.8059], ["O", 0.0134, 0.7098, 0.2943], ["Be", 0.0464, 0.7165, 0.0258], ["O", 0.3059, 0.154, 0.3608], ["O", 0.2519, 0.6864, 0.3461], ["Be", 0.2489, 0.0294, 0.3743], ["O", 0.8899, 0.0539, 0.8853], ["O", 0.2549, 0.2474, 0.801], ["O", 0.2304, 0.7423, 0.7751], ["Be", 0.1476, 0.7149, 0.2445], ["Tb", 0.9869, 0.9051, 0.2714], ["O", 0.3061, 0.5152, 0.0251], ["Be", 0.5467, 0.2456, 0.4117], ["O", 0.794, 0.8737, 0.7744], ["O", 0.2065, 0.2391, 0.1567], ["Tb", 0.9965, 0.6667, 0.4863], ["O", 0.5317, 0.3789, 0.3965], ["O", 0.2536, 0.9925, 0.8094], ["Tb", 0.0591, 0.961, 0.5661], ["O", 0.046, 0.9118, 0.7664], ["Be", 0.9124, 0.1937, 0.9357], ["Tb", 0.7596, 0.8545, 0.5678], ["Tb", 0.5116, 0.9952, 0.4404], ["O", 0.5227, 0.5724, 0.5089], ["Be", 0.4309, 0.486, 0.0751], ["O", 0.1102, 0.0321, 0.3851], ["Be", 0.893, 0.1534, 0.157], ["Be", 0.2706, 0.7953, 0.4656], ["O", 0.5941, 0.3494, 0.9033], ["O", 0.0198, 0.245, 0.8483], ["O", 0.9892, 0.1852, 0.0629], ["Tb", 0.8314, 0.8402, 0.9692], ["O", 0.5338, 0.7973, 0.4135], ["O", 0.4828, 0.8317, 0.8396], ["O", 0.5899, 0.7544, 0.6358], ["O", 0.9282, 0.8559, 0.4603], ["Be", 0.1828, 0.8698, 0.7815]]}, "structure_after_r2scan": {"lattice_angstrom": [[10.83, -0.19, 0.072], [-0.19, 11.159, 0.05], [0.072, 0.05, 11.526]], "sites_fractional": [["O", 0.7338, 0.234, 0.7335], ["Tb", 0.323, 0.5521, 0.4576], ["O", 0.068, 0.413, 0.0751], ["O", 0.8054, 0.2818, 0.9419], ["Be", 0.5287, 0.8431, 0.7195], ["O", 0.8024, 0.4824, 0.0693], ["Be", 0.0231, 0.3744, 0.4509], ["O", 0.8119, 0.6344, 0.5646], ["Be", 0.689, 0.269, 0.5965], ["O", 0.3023, 0.3983, 0.3314], ["O", 0.3713, 0.396, 0.5876], ["O", 0.8213, 0.2875, 0.5184], ["Be", 0.2355, 0.7117, 0.6299], ["O", 0.8768, 0.0268, 0.6419], ["Be", 0.9089, 0.9519, 0.7591], ["O", 0.7357, 0.5403, 0.8664], ["Be", 0.7805, 0.5978, 0.9915], ["Be", 0.5882, 0.6534, 0.0871], ["Be", 0.1421, 0.3186, 0.8179], ["Be", 0.1875, 0.8891, 0.0706], ["Tb", 0.2465, 0.253, 0.5261], ["Tb", 0.7323, 0.4802, 0.427], ["Tb", 0.9356, 0.2201, 0.6621], ["Be", 0.4708, 0.0693, 0.6907], ["O", 0.5185, 0.6954, 0.1929], ["Be", 0.2385, 0.2764, 0.2929], ["Tb", 0.6779, 0.7948, 0.266], ["O", 0.4857, 0.3998, 0.1681], ["Be", 0.5124, 0.7115, 0.5313], ["O", 0.7541, 0.1444, 0.1446], ["O", 0.1628, 0.8621, 0.2052], ["Be", 0.2884, 0.1365, 0.1134], ["O", 0.3643, 0.7296, 0.5433], ["O", 0.529, 0.9487, 0.234], ["Tb", 0.4226, 0.9877, 0.9519], ["O", 0.9624, 0.4837, 0.4015], ["Be", 0.173, 0.5175, 0.0806], ["Be", 0.257, 0.1167, 0.7239], ["O", 0.7151, 0.7066, 0.0526], ["O", 0.2256, 0.0327, 0.0434], ["O", 0.5023, 0.1196, 0.8114], ["O", 0.3675, 0.1332, 0.6304], ["Tb", 0.6719, 0.3299, 0.1096], ["Be", 0.4399, 0.3883, 0.2914], ["O", 0.8184, 0.9206, 0.1508], ["O", 0.3194, 0.8215, 0.0319], ["O", 0.7733, 0.3616, 0.2755], ["O", 0.0948, 0.2758, 0.3796], ["O", 0.0724, 0.3675, 0.5805], ["O", 0.6182, 0.3916, 0.6156], ["O", 0.4863, 0.5232, 0.7981], ["Be", 0.7052, 0.2974, 0.8523], ["Tb", 0.3726, 0.6707, 0.894], ["O", 0.5322, 0.5587, 0.0092], ["O", 0.169, 0.5821, 0.5891], ["O", 0.1285, 0.1334, 0.6485], ["O", 0.5631, 0.163, 0.3048], ["Tb", 0.3704, 0.8159, 0.2213], ["O", 0.1151, 0.6385, 0.1191], ["Tb", 0.6625, 0.5759, 0.6918], ["Tb", 0.766, 0.1718, 0.3605], ["Be", 0.5077, 0.4285, 0.5345], ["Tb", 0.4451, 0.3212, 0.7631], ["O", 0.3283, 0.9233, 0.3987], ["Tb", 0.9407, 0.4466, 0.9215], ["Tb", 0.9196, 0.5359, 0.2172], ["Be", 0.5853, 0.4925, 0.8999], ["O", 0.1592, 0.8019, 0.5462], ["O", 0.429, 0.1218, 0.1075], ["O", 0.0588, 0.8529, 0.003], ["O", 0.5573, 0.9669, 0.6498], ["O", 0.7639, 0.623, 0.3036], ["O", 0.7315, 0.9774, 0.4023], ["O", 0.6575, 0.9839, 0.9867], ["Tb", 0.0996, 0.0569, 0.902], ["O", 0.1165, 0.4517, 0.7923], ["Be", 0.7235, 0.0157, 0.1001], ["Be", 0.0902, 0.2778, 0.1004], ["Be", 0.5067, 0.0834, 0.2086], ["Be", 0.0581, 0.1513, 0.339], ["O", 0.6042, 0.1811, 0.5142], ["O", 0.9447, 0.1183, 0.2708], ["O", 0.9313, 0.6515, 0.968], ["Be", 0.1232, 0.4725, 0.6603], ["Tb", 0.6907, 0.0403, 0.805], ["O", 0.0006, 0.7107, 0.2942], ["Be", 0.046, 0.7136, 0.0242], ["O", 0.3112, 0.1643, 0.3641], ["O", 0.244, 0.6965, 0.3424], ["Be", 0.2556, 0.036, 0.3744], ["O", 0.8914, 0.0512, 0.8789], ["O", 0.2547, 0.238, 0.8132], ["O", 0.2403, 0.7432, 0.7638], ["Be", 0.1346, 0.7205, 0.2414], ["Tb", 0.9776, 0.9089, 0.283], ["O", 0.3028, 0.5192, 0.0335], ["Be", 0.5391, 0.2401, 0.4113], ["O", 0.7907, 0.8642, 0.7763], ["O", 0.203, 0.2328, 0.1667], ["Tb", 0.0002, 0.6648, 0.4832], ["O", 0.5258, 0.3745, 0.4015], ["O", 0.2626, 0.9905, 0.8003], ["Tb", 0.0603, 0.9616, 0.5691], ["O", 0.0469, 0.9078, 0.7625], ["Be", 0.9101, 0.1906, 0.9335], ["Tb", 0.7507, 0.8504, 0.5621], ["Tb", 0.5274, 0.9936, 0.4402], ["O", 0.5307, 0.5694, 0.5063], ["Be", 0.4286, 0.4851, 0.0796], ["O", 0.1123, 0.0357, 0.3908], ["Be", 0.8967, 0.1427, 0.1493], ["Be", 0.2742, 0.7997, 0.4561], ["O", 0.5868, 0.3475, 0.9051], ["O", 0.0145, 0.2531, 0.8449], ["O", 0.9907, 0.1805, 0.0529], ["Tb", 0.8383, 0.8411, 0.9675], ["O", 0.5809, 0.7999, 0.4398], ["O", 0.4891, 0.8351, 0.8446], ["O", 0.5834, 0.7427, 0.6516], ["O", 0.9295, 0.8509, 0.4667], ["Be", 0.186, 0.867, 0.7773]]}, "run_times": ["r²SCAN and HSE06 on the channel's crystal in our DFT code (4 atoms): 11 s on 16 vCPUs (Intel Xeon).", "melt, quench and vibrations of the glass with PET-MAD, 6 runs (121 atoms): 1,075 to 2,117 s each on 4 vCPUs (Intel Xeon).", "r²SCAN relaxation of the glass in our DFT code, 6 runs (121 atoms): 95 to 369 s each on 16 vCPUs (AMD EPYC, Intel Xeon).", "levels of the glass in our DFT code, once with HSE06 and twice with dielectric-dependent PBE0, 6 runs (121 atoms): 212 to 403 s each on 16 vCPUs (AMD EPYC, Intel Xeon).", "melt and quench of the insulator on the channel with PET-MAD, 10 runs (298 atoms): 808 to 1,877 s each on 16 vCPUs (AMD EPYC, Intel Xeon).", "r²SCAN relaxation of the stack in our DFT code, 10 runs (388 atoms): 282 to 616 s each on 16 vCPUs (AMD EPYC, Intel Xeon)."]}